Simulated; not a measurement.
{"formula": "YbAs", "space_group": "Fm-3m", "property": "relaxed structure and ground state", "method": {"name": "PBEsol", "program": "dft", "in_general": "The crystal is relaxed with density functional theory in a plane-wave PAW code, using PBEsol, a GGA functional, with spin. DFT starts from a learned potential's guess (PET-MAD or PET-OMat) where that lies near the starting structure, and from the starting structure too where the guess goes far. A few collinear magnetic orders are tried wherever a moment survives, and the relaxation keeps the starting symmetry unless such an order lowers it. All this is at 0 K, for perfectly ordered crystals, without zero-point energy, spin–orbit coupling, a Hubbard U or long-range dispersion forces.", "caveats": ["PBEsol puts Yb's filled 4f levels too high, which narrows the gap of a compound of divalent Yb or closes it, and its volume can be 10% too small."]}, "notes": ["PBEsol puts Yb's filled 4f levels too high, which narrows the gap of a compound of divalent Yb or closes it, and its volume can be 10% too small."], "values": {"volume_Å3_per_atom": 23.11, "density_g_per_cm3": 8.91, "formation_energy_eV_per_atom": -1.176, "band_gap_eV": 0.0, "magnetic_order": "none"}, "structure": {"cell": {"a": 5.697}, "sites": [["Yb", "4a", 0, 0, 0], ["As", "4b", 0.5, 0.5, 0.5]], "relaxed_in": "PBEsol", "starting_structure": "a measured one from the Crystallography Open Database", "before_relaxation": {"space_group": "Fm-3m", "cell": {"a": 5.698}, "sites": [["Yb", "4a", 0, 0, 0], ["As", "4b", 0.5, 0.5, 0.5]]}}, "measured": ["Measured at an unlisted temperature: a = 5.698 Å (Wyckoff, Crystal Structures, volume 1, 1963; COD 9008770). The relaxed volume is 0.1% smaller."], "notes_on_the_results": {"notes": ["Relaxed YbAs: space group Fm-3m, 2 atoms in the primitive cell, 23.11 Å³ per atom, 8.91 g/cm³", "Neighbours: Yb has 6 As at 2.85 Å [YbAs₆ octahedron]. As has 6 Yb at 2.85 Å.", "Formation energy: −1.176 eV per atom, from fcc Yb (space group Fm-3m) and grey As (space group R-3m).", "Magnetism: no moments. No lower state came from starting with parallel or opposed spins.", "Band gap (PBEsol): none, so it is a metal. The density of states at the Fermi level, averaged over about 0.1 eV, is 1.52 per eV per atom."]}, "run_times": {"this_calculation": ["PBEsol single point, 8 runs: from 1 s (2 atoms, 11×11×11 k-mesh, light settings) to 33 s (4 atoms, 864 k-points, spin-polarised, light settings) on 4 vCPUs (AMD EPYC), summing to 74 s.", "PBEsol relaxation, 2 runs (2 atoms): 4 s (12×12×12 k-mesh, 3 steps) and 5 s (17×17×17 k-mesh, 2 steps) on 4 vCPUs (AMD EPYC).", "PBEsol single point with band energies (2 atoms, 1,024 k-points, bands at 145 k-points): 2 s on 4 vCPUs (AMD EPYC).", "Together these used 5.7 vCPU-minutes."]}}